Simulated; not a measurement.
{"formula": "GdCr2Si2", "space_group": "I4/mmm", "property": "plasma frequency and Fermi velocity", "method": {"name": "r²SCAN", "program": "The DFT code and BoltzTraP2 26.3.1", "known_error": "In our tests on 28 metals, its plasma frequencies missed the measured ones by 13% in the median and were mostly too high, most of all in the magnets Fe and FeSn, at 1.7 and 2.6 times the measured."}, "notes": ["BoltzTraP2 interpolated the bands from 210 irreducible k-points. The sums over the Fermi surface are at 300 K, without spin–orbit coupling. The plasma frequency is Drude's, unscreened. All electrons are taken to have one mean free path λ, which isn't calculated. Correlations that make electrons heavier are left out.", "These are the figures of the magnetic order that is given, and can change much with that order.", "The remaining notes are on the crystal's structure and ground state.", "r²SCAN can give a metal moments that are too large, or that the real one lacks, and can choose the wrong order.", "r²SCAN's large moments on Cr made several metals' volumes over 5% too large in our tests."], "caution": "The crystal's structure or ground state is in some doubt; see the notes after the results.", "structure": {"cell": {"a": 4.009, "c": 10.713}, "sites": [["Gd", "2a", 0, 0, 0], ["Cr", "4d", 0, 0.5, 0.25], ["Si", "4e", 0, 0, 0.3881]], "relaxed_in": "r²SCAN", "starting_structure": "a calculated one from the Materials Project"}, "values": {"plasma_frequency_eV": 3.11, "rms_fermi_velocity_1e5_m_per_s": 3.64, "resistivity_times_mean_free_path_1e-16_ohm_m2": 20.1, "lowest_plasma_frequency_eV": 2.74, "highest_plasma_frequency_eV": 3.28, "resistivity_times_mean_free_path_along_best_axis_1e-16_ohm_m2": 18.7, "resistivity_times_mean_free_path_along_worst_axis_1e-16_ohm_m2": 23.5, "spin_polarisation_of_current_percent": -7}, "ground_state": {"method": "r²SCAN", "program": "dft", "energy_above_hull_meV_per_atom": 0, "magnetic_order": "ferrimagnetic", "kind_of_order_is_decided_in_this_method": false}, "notes_on_the_results": {"notes": ["The plasma frequency is 3.28 eV in the ab plane and 2.74 along c, with a root mean square of 3.11.", "The resistivity times λ is 18.7 × 10⁻¹⁶ Ω m² in the ab plane and 23.5 along c, with a harmonic mean of 20.1.", "The mean plasma frequency is 2.12 eV for the majority spin and 2.28 eV for the minority spin, which add in squares. In these sums the two spins have 0.17 and 0.31 states per eV and atom, with root-mean-square velocities of 4.15 and 3.33 × 10⁵ m/s. With one relaxation time, the current's spin polarisation is 7%, in favour of the minority spin.", "The remaining notes are on the crystal's structure and ground state.", "The magnetic order is undecided, since most of the net moment is that of Gd spins, alone or in chains or layers, on which the other spins' couplings largely cancel, and no order was obtained that differs only in that these alternate."]}, "run_times": {"this_property": ["r²SCAN single point with band energies (5 atoms, 972 k-points, bands at 89 k-points, spin-polarised): 28 s on 4 vCPUs (AMD EPYC).", "r²SCAN single point with band energies, 2 runs (5 atoms, 972 k-points, spin-polarised): 19 s (bands at 320 k-points) and 24 s (bands at 210 k-points) on 16 vCPUs (AMD EPYC).", "BoltzTraP2, band interpolation and Boltzmann transport, 2 runs (5 atoms, 4 bands): 3 s (210 irreducible k-points) and 4 s (89 irreducible k-points) on 4 vCPUs (Intel Xeon).", "Together these used 14 vCPU-minutes."]}}